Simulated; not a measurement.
{"formula": "LaPdCrO6", "space_group": "P-31c", "property": "magnetic ordering temperature, exchange couplings and magnons", "method": {"name": "r²SCAN fit to collinear orders' energies, with a classical Monte Carlo", "program": "The DFT code and UppASD 6.0.2", "known_error": "On insulators in our tests, it came within a quarter of the measured ordering temperature for 8 of 17, and was mostly too high."}, "notes": ["These values belong to the calculated collinear order, which may well not be the real one, and another order would have others.", "The couplings are from the energies of collinear orders, with the relaxed crystal held. 10 runs were made, in cells of up to 36 atoms. The k-meshes have 48 to 108 points.", "The Curie–Weiss temperature is much rougher than an ordering temperature, and can have the wrong sign where couplings compete.", "A coupling's neighbours are the number of such pairs that an atom of its first site has, on average.", "With the same couplings, quantum spins S would have mean-field and Curie–Weiss temperatures (S + 1)/S times as large as these classical ones.", "For Cr, Mn, Fe and Ni, r²SCAN's couplings are about 1.2 to 2.2 times too strong (judging by Alaei et al., arXiv:2504.15764). Classical spins order too low, which partly hides that in the temperature.", "The remaining notes are on the crystal's structure and ground state.", "r²SCAN can choose the wrong magnetic order, or give one to a crystal that really has none."], "caution": "The crystal's structure or ground state is in some doubt; see the notes after the results.", "structure": {"cell": {"a": 5.095, "c": 10.239}, "sites": [["La", "2b", 0, 0, 0], ["Pd", "2c", "1/3", "2/3", 0.25], ["Cr", "2d", "2/3", "1/3", 0.25], ["O", "12i", 0.0166, 0.3865, 0.6462]], "relaxed_in": "r²SCAN", "starting_structure": "a calculated one from the Open Quantum Materials Database"}, "values": {"curie_temperature_K": 20, "mean_field_temperature_K": 26, "curie_weiss_temperature_K": 26, "model_keeps_the_order": true, "magnon_bandwidth_meV": 19, "spin_wave_stiffness_meV_Å2": 60, "exchange_stiffness_pJ_per_m": 0.21, "mean_spins_with_what_they_induce_μB": {"Cr": 1.0}, "chief_couplings": [{"pair": "Cr–Cr", "distance_Å": 5.1, "neighbours": 6, "J_meV": 0.85}, {"pair": "Cr–Cr", "distance_Å": 5.9, "neighbours": 6, "J_meV": 0.35}, {"pair": "Cr–Cr", "distance_Å": 7.8, "neighbours": 6, "J_meV": -0.06}]}, "ground_state": {"method": "r²SCAN", "program": "dft", "energy_above_hull_meV_per_atom": 135, "magnetic_order": "ferromagnetic", "kind_of_order_is_decided_in_this_method": false}, "notes_on_the_results": {"notes": ["They are fitted to E = −Σ J e·e over pairs of unit vectors, so a positive J favours parallel spins. There are 3 couplings, out to 7.8 Å, which take in those of longer bonds. The fit misses the energies by 0.01 meV per spin, where those energies span 4.8 meV per spin.", "All of one atom's couplings add up to: Cr +6.83 meV.", "In the model this order is stable against every small turn, so no spiral, canting or other order lies lower.", "The magnons are from linear spin-wave theory without anisotropy. Their stiffness is the geometric mean of three principal values that run from 46 to 69 meV Å².", "The remaining notes are on the crystal's structure and ground state.", "The magnetic order is undecided, since the lowest states are too close to rank with confidence.", "The gap depends on the order: in r²SCAN and on the same k-points, another state, with opposed spins and no net moment, has a gap that is 0.12 eV wider.", "Without a U, the gap in r²SCAN of a compound with moments on an open d shell can be several times too narrow."]}, "run_times": {"this_property": ["r²SCAN single point, 2 runs (18 atoms, 108 k-points, spin-polarised): 19 to 29 s each on 4 vCPUs (AMD EPYC).", "r²SCAN single point, 8 runs (36 atoms, spin-polarised): from 15 s (48 k-points) to 42 s (54 k-points) on 16 vCPUs (AMD EPYC), summing to 3.0 min.", "UppASD, classical Heisenberg Monte Carlo temperature scan with the model's ground state and spin waves (2 spins and 18 couplings per cell, supercells of some thousands of spins): 35 s on 16 vCPUs (AMD EPYC).", "Together these used 61 vCPU-minutes."]}}